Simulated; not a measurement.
{"material": "YSc₀.₅In₀.₅O₃/SrTiO₃ on SrTiO₃(001)", "family": "junctions of perovskite oxides", "design": {"substrate": "SrTiO3", "face": "001", "first": "YSc0.5In0.5O3", "second": "SrTiO3"}, "junction": "YSc₀.₅In₀.₅O₃/SrTiO₃ on SrTiO₃(001)", "structure": "perovskite", "substrate": "SrTiO₃", "face": "(001)", "method": {"program": "dft", "version": "0.2.0 for most permittivities and relaxations of superlattices", "settings": "PAW at 520 eV. Each layer is relaxed in r²SCAN as a strained bulk crystal. Its band edges are those of a dielectric-dependent hybrid, which is PBE0 with its share of exact exchange set once to the inverse of the layer's electronic permittivity in r²SCAN. r²SCAN adds the shifts from a finer k-mesh and from spin–orbit coupling. The potentials at the atoms of an r²SCAN superlattice line up the two layers, whose middles are held while the interfaces relax, and the barriers are the mean of its two interfaces'."}, "check_against_measurements": {"summary": "The barrier for holes was compared with five measured junctions (Schafranek et al., 2011; Treske et al., 2015; Baniecki et al., 2017; Kim et al., 2019; Hoffmann et al., 2026), which are too few for a verdict. Two of the five are photoemission values that their authors think 0.3 and 0.4 eV too small, and two more junctions were left out since laboratories disagree. Its mean error was 0.58 eV in a value, more than the measured values' mean size of 0.34 eV, and 0.43 eV in a change between two junctions, which beats predicting no change (0.73 eV) only through one of the five. Two barriers calculated as 1.1 eV were measured as 0.16 and 0.30 eV, and one calculated as −0.54 eV as 0.15 eV. HSE06, which hadn't been chosen beforehand, did better on the same five, with 0.37 eV in a value and 0.16 eV in a change. The barrier for electrons did worse than predicting no change, with a mean error of 1.2 eV on six junctions, whose values were derived from valence offsets and gaps, or from tunnelling fits that their authors call underestimates (Kim et al., 2017 and 2019; Cho et al., 2021). Alloys and the gaps are unchecked.", "properties": {"barrier for holes": {"bar": "missed, with too few cases, an error in a change of 0.43 eV, against a bar of 0.35 and 0.73 for predicting no change, and an error in a value of 0.58 eV, against a bar of 0.17", "least_change_taken_as_resolved": "0.75 eV"}}, "failed": {"barrier for electrons": "an error in a change of 0.83 eV, against a bar of 0.13 and 0.27 for predicting no change"}}, "warnings": "An alloy is one small ordered cell, the interfaces are undoped, and the atoms don't vibrate. Whether a layer could be grown, or would relax its strain, separate or take another structure, is untested. Each bulk layer keeps a centre of inversion, so a ferroelectric is calculated unpolarised. The superlattice's free planes can polarise. In five junctions with a titanate, barring their moves in the plane changed the r²SCAN line-up by up to 0.05 eV. Relaxed in the DFT code's r²SCAN, eleven alloys' lattice constants lay from 0.1% below to 0.8% above the interpolated ones, so an alloy's strains can be out by that much. Two B cations in equal amounts are in rock-salt order, whose gap may be far from a random alloy's. The layers share an AO plane at one interface and a BO₂ plane at the other, and the barriers are the mean of the two. Those planes leave no charge even where the cations' valences differ, so any electron gas is left out.", "definitions": "The barrier for electrons is the second layer's conduction edge less the first's, and that for holes is the first's valence edge less the second's. Of the four methods, the last is the result, and the only one that the check against measurements speaks of. The substrate only sets the lattice in the plane. Strain is positive under tension, against a lattice that in an alloy is interpolated linearly between calculated ones.", "barriers_from_the_first_layer_into_the_second_eV": {"r²SCAN": {"electrons": -2.689, "holes": -0.018}, "HSE06": {"electrons": -2.514, "holes": -0.054}, "dielectric-dependent hybrid": {"electrons": -2.704, "holes": -0.39}, "that hybrid with spin–orbit coupling": {"electrons": -2.714, "holes": -0.391}}, "calculated_alignment": "straddling (type I)", "layers": [{"material": "YSc₀.₅In₀.₅O₃", "is_an_ordered_model_of_an_alloy": true, "strains_along_the_cell_vectors_in_the_plane_percent": [-1.8, -1.8], "principal_strains_in_the_plane_percent": [-1.8, -1.8], "strain_along_the_growth_percent": 2.64, "mean_bonds_A": {"In–O": 2.157, "Sc–O": 2.091}, "mean_B_O_B_angles_degrees": {"in the plane": 138.8, "across the plane": 136.4}, "electronic_permittivity_r2scan": 4.23, "share_of_exact_exchange": 0.236, "orbitals_of_the_edges_r2scan": {"valence": {"O 2p": 0.949, "In 4d": 0.027, "Y 4d": 0.013}, "conduction": {"O 2s": 0.255, "O 2p": 0.108, "In 5s": 0.176, "Sc 3s": 0.006, "Sc 4s": 0.086, "Sc 3d": 0.021, "Y 4s": 0.012, "Y 5s": 0.275, "Y 4d": 0.061}}, "gap_eV": {"r²SCAN": 5.013, "HSE06": 5.952, "dielectric-dependent hybrid": 6.551, "that hybrid with spin–orbit coupling": 6.551}, "structure_before_relaxing_A": {"symbols": ["O", "O", "O", "O", "O", "O", "O", "O", "O", "O", "O", "O", "In", "Sc", "Sc", "In", "Y", "Y", "Y", "Y"], "cell": [[5.524, 0.0, 0.0], [0.0, 5.524, 0.0], [0.0, 0.0, 8.041952]], "positions": [[1.2429, 1.5191, -0.201048], [4.0049, 1.2429, 0.201048], [1.5191, 4.2811, -0.201048], [4.2811, 4.0049, 0.201048], [0.276202, 0.0, 2.010488], [2.485798, 2.762, 2.010488], [1.2429, 1.5191, 4.222024], [4.0049, 1.2429, 3.819929], [1.5191, 4.2811, 4.222024], [4.2811, 4.0049, 3.819929], [-0.276202, 0.0, 6.031464], [3.038202, 2.762, 6.031464], [0.0, 0.0, 0.0], [2.762, 2.762, 0.0], [0.0, 0.0, 4.020976], [2.762, 2.762, 4.020976], [2.762, 0.0, 2.010488], [0.0, 2.762, 2.010488], [2.762, 0.0, 6.031464], [0.0, 2.762, 6.031464]]}, "structure_after_relaxing_A": {"symbols": ["O", "O", "O", "O", "O", "O", "O", "O", "O", "O", "O", "O", "In", "Sc", "Sc", "In", "Y", "Y", "Y", "Y"], "cell": [[5.524, 0.0, 0.0], [0.0, 5.524, 0.0], [0.005244, 0.0, 8.164719]], "positions": [[1.105223, 1.697689, 7.586919], [3.820882, 1.103297, 0.623173], [1.708362, 4.420703, 7.541546], [4.424021, 3.826311, 0.5778], [0.747886, 0.329827, 2.088698], [2.016735, 3.091827, 1.993661], [1.061504, 1.658703, 4.705532], [3.864601, 1.064311, 3.504559], [1.664643, 4.459689, 4.660159], [4.46774, 3.865297, 3.459187], [4.781357, -0.329827, 6.076021], [3.512508, 2.432173, 6.171057], [-0.0, -0.0, -0.0], [2.762, 2.762, -0.0], [0.002622, -0.0, 4.082359], [2.764622, 2.762, 4.082359], [2.882616, -0.315354, 2.058238], [-0.117994, 2.446646, 2.024121], [2.646628, 0.315354, 6.10648], [0.123238, 3.077354, 6.140597]]}}, {"material": "SrTiO₃", "is_an_ordered_model_of_an_alloy": false, "strains_along_the_cell_vectors_in_the_plane_percent": [0.0, 0.0], "principal_strains_in_the_plane_percent": [0.0, 0.0], "strain_along_the_growth_percent": -0.07, "mean_bonds_A": {"Ti–O": 1.955}, "mean_B_O_B_angles_degrees": {"in the plane": 174.8, "across the plane": 172.7}, "electronic_permittivity_r2scan": 5.65, "share_of_exact_exchange": 0.177, "orbitals_of_the_edges_r2scan": {"valence": {"O 2p": 0.995, "Ti 3d": 0.005}, "conduction": {"Ti 3d": 1.0}}, "gap_eV": {"r²SCAN": 2.306, "HSE06": 3.384, "dielectric-dependent hybrid": 3.457, "that hybrid with spin–orbit coupling": 3.447}, "structure_before_relaxing_A": {"symbols": ["O", "O", "O", "O", "O", "O", "O", "O", "O", "O", "O", "O", "Ti", "Ti", "Ti", "Ti", "Sr", "Sr", "Sr", "Sr"], "cell": [[5.524, 0.0, 0.0], [0.0, 5.524, 0.0], [0.0, 0.0, 7.812]], "positions": [[1.2429, 1.5191, -0.195303], [4.0049, 1.2429, 0.195303], [1.5191, 4.2811, -0.195303], [4.2811, 4.0049, 0.195303], [0.276196, 0.0, 1.953], [2.485804, 2.762, 1.953], [1.2429, 1.5191, 4.101303], [4.0049, 1.2429, 3.710697], [1.5191, 4.2811, 4.101303], [4.2811, 4.0049, 3.710697], [-0.276196, 0.0, 5.859], [3.038196, 2.762, 5.859], [0.0, 0.0, 0.0], [2.762, 2.762, 0.0], [0.0, 0.0, 3.906], [2.762, 2.762, 3.906], [2.762, 0.0, 1.953], [0.0, 2.762, 1.953], [2.762, 0.0, 5.859], [0.0, 2.762, 5.859]]}, "structure_after_relaxing_A": {"symbols": ["O", "O", "O", "O", "O", "O", "O", "O", "O", "O", "O", "O", "Ti", "Ti", "Ti", "Ti", "Sr", "Sr", "Sr", "Sr"], "cell": [[5.524, 0.0, 0.0], [0.0, 5.524, 0.0], [0.0, 0.0, 7.806598]], "positions": [[1.380011, 1.382032, 7.718395], [4.142011, 1.379968, 0.088204], [1.381989, 4.144032, 7.718395], [4.143989, 4.141968, 0.088204], [0.123908, 0.000296, 1.95165], [2.638092, 2.762296, 1.95165], [1.380011, 1.382032, 3.991503], [4.142011, 1.379968, 3.815095], [1.381989, 4.144032, 3.991503], [4.143989, 4.141968, 3.815095], [5.400092, -0.000296, 5.854949], [2.885908, 2.761704, 5.854949], [0.0, -0.0, -0.0], [2.762, 2.762, -0.0], [0.0, -0.0, 3.903299], [2.762, 2.762, 3.903299], [2.764419, -0.000317, 1.95165], [-0.002419, 2.761683, 1.95165], [2.759581, 0.000317, 5.854949], [0.002419, 2.762317, 5.854949]]}}], "superlattice": {"thicknesses_A": {"SrTiO₃": 21.5, "YSc₀.₅In₀.₅O₃": 26.5}, "atoms_held": [1, 3, 6, 8, 11, 14, 17, 20, 23, 26, 29, 31, 34, 36, 39, 42, 45, 48, 51, 53, 56, 59, 63, 66, 70, 73, 76, 79, 82, 85, 89, 92, 95, 98, 102, 105, 108, 111, 115, 118], "structure_before_relaxing_A": {"symbols": ["O", "O", "O", "O", "O", "O", "O", "O", "O", "O", "O", "O", "O", "O", "O", "O", "O", "O", "O", "O", "O", "O", "O", "O", "O", "O", "O", "O", "O", "O", "O", "O", "O", "Ti", "Ti", "Ti", "Ti", "Ti", "Ti", "Ti", "Ti", "Ti", "Ti", "Ti", "Sr", "Sr", "Sr", "Sr", "Sr", "Sr", "Sr", "Sr", "Sr", "Sr", "Sr", "O", "O", "O", "O", "O", "O", "O", "O", "O", "O", "O", "O", "O", "O", "O", "O", "O", "O", "O", "O", "O", "O", "O", "O", "O", "O", "O", "O", "O", "O", "O", "O", "O", "O", "O", "O", "O", "O", "O", "In", "In", "In", "Sc", "Sc", "Sc", "Sc", "Sc", "Sc", "Sc", "In", "In", "In", "Y", "Y", "Y", "Y", "Y", "Y", "Y", "Y", "Y", "Y", "Y", "Y", "Y"], "cell": [[5.524, 0.0, 0.0], [0.0, 5.524, 0.0], [0.017043, 0.0, 48.003481]], "positions": [[1.397054, 1.382032, 47.915278], [1.380011, 1.382032, 7.718395], [1.380011, 1.382032, 15.524993], [4.142011, 1.379968, 7.894802], [4.142011, 1.379968, 15.7014], [1.399032, 4.144032, 47.915278], [1.381989, 4.144032, 7.718395], [1.381989, 4.144032, 15.524993], [4.143989, 4.141968, 7.894802], [4.143989, 4.141968, 15.7014], [0.123908, 0.000296, 1.95165], [0.123908, 0.000296, 9.758248], [0.123908, 0.000296, 17.564846], [2.638092, 2.762296, 1.95165], [2.638092, 2.762296, 9.758248], [2.638092, 2.762296, 17.564846], [1.380011, 1.382032, 3.991503], [1.380011, 1.382032, 11.798101], [1.380011, 1.382032, 19.604699], [4.142011, 1.379968, 3.815095], [4.142011, 1.379968, 11.621693], [4.142011, 1.379968, 19.428291], [1.381989, 4.144032, 3.991503], [1.381989, 4.144032, 11.798101], [1.381989, 4.144032, 19.604699], [4.143989, 4.141968, 3.815095], [4.143989, 4.141968, 11.621693], [4.143989, 4.141968, 19.428291], [5.400092, 5.523704, 5.854949], [5.400092, 5.523704, 13.661547], [2.885908, 2.761704, 5.854949], [2.885908, 2.761704, 13.661547], [2.885908, 2.761704, 21.468145], [0.0, 0.0, -0.0], [5.524, 0.0, 7.806598], [5.524, 0.0, 15.613196], [2.762, 2.762, 7.806598], [2.762, 2.762, 15.613196], [5.524, 0.0, 3.903299], [5.524, 0.0, 11.709897], [5.524, 0.0, 19.516495], [2.762, 2.762, 3.903299], [2.762, 2.762, 11.709897], [2.762, 2.762, 19.516495], [2.764419, 5.523683, 1.95165], [2.764419, 5.523683, 9.758248], [2.764419, 5.523683, 17.564846], [5.521581, 2.761683, 1.95165], [5.521581, 2.761683, 9.758248], [5.521581, 2.761683, 17.564846], [2.759581, 0.000317, 5.854949], [2.759581, 0.000317, 13.661547], [0.002419, 2.762317, 5.854949], [5.526419, 2.762317, 13.661547], [5.526419, 2.762317, 21.468145], [1.10129, 1.697689, 22.931525], [1.106534, 1.697689, 31.096244], [1.111778, 1.697689, 39.260962], [3.822193, 1.103297, 24.132497], [3.827437, 1.103297, 32.297217], [3.832681, 1.103297, 40.461936], [3.820882, 1.103297, 0.623173], [1.704429, 4.420703, 22.886152], [1.709673, 4.420703, 31.05087], [1.714917, 4.420703, 39.21559], [4.425332, 3.826311, 24.087124], [4.430576, 3.826311, 32.251844], [4.43582, 3.826311, 40.416562], [4.424021, 3.826311, 0.5778], [0.749197, 0.329827, 25.598022], [0.754441, 0.329827, 33.762742], [0.759685, 0.329827, 41.92746], [2.018046, 3.091827, 25.502985], [2.02329, 3.091827, 33.667704], [2.028534, 3.091827, 41.832423], [1.062815, 1.658703, 28.214856], [1.068059, 1.658703, 36.379576], [1.073303, 1.658703, 44.544294], [3.865912, 1.064311, 27.013883], [3.871156, 1.064311, 35.178602], [3.8764, 1.064311, 43.343321], [1.665954, 4.459689, 28.169484], [1.671198, 4.459689, 36.334202], [1.676442, 4.459689, 44.498922], [4.469051, 3.865297, 26.968512], [4.474295, 3.865297, 35.13323], [4.479539, 3.865297, 43.29795], [4.777424, 5.194173, 21.420626], [4.782668, 5.194173, 29.585346], [4.787912, 5.194173, 37.750064], [4.793156, 5.194173, 45.914784], [3.513819, 2.432173, 29.680382], [3.519063, 2.432173, 37.8451], [3.524307, 2.432173, 46.00982], [5.525311, 0.0, 23.509324], [5.530555, 0.0, 31.674044], [5.535799, 0.0, 39.838762], [2.763311, 2.762, 23.509324], [2.768555, 2.762, 31.674044], [2.773799, 2.762, 39.838762], [2.762, 2.762, 0.0], [5.527933, 0.0, 27.591684], [5.533177, 0.0, 35.756402], [5.538421, 0.0, 43.921121], [2.765933, 2.762, 27.591684], [2.771177, 2.762, 35.756402], [2.776421, 2.762, 43.921121], [2.883927, 5.208646, 25.567562], [2.889171, 5.208646, 33.732282], [2.894415, 5.208646, 41.897], [5.407317, 2.446646, 25.533446], [5.412561, 2.446646, 33.698165], [5.417805, 2.446646, 41.862884], [2.642695, 0.315354, 21.451086], [2.647939, 0.315354, 29.615805], [2.653183, 0.315354, 37.780524], [2.658427, 0.315354, 45.945242], [0.124549, 3.077354, 29.649922], [0.129793, 3.077354, 37.81464], [0.135037, 3.077354, 45.979359]]}, "structure_after_relaxing_A": {"symbols": ["O", "O", "O", "O", "O", "O", "O", "O", "O", "O", "O", "O", "O", "O", "O", "O", "O", "O", "O", "O", "O", "O", "O", "O", "O", "O", "O", "O", "O", "O", "O", "O", "O", "Ti", "Ti", "Ti", "Ti", "Ti", "Ti", "Ti", "Ti", "Ti", "Ti", "Ti", "Sr", "Sr", "Sr", "Sr", "Sr", "Sr", "Sr", "Sr", "Sr", "Sr", "Sr", "O", "O", "O", "O", "O", "O", "O", "O", "O", "O", "O", "O", "O", "O", "O", "O", "O", "O", "O", "O", "O", "O", "O", "O", "O", "O", "O", "O", "O", "O", "O", "O", "O", "O", "O", "O", "O", "O", "O", "In", "In", "In", "Sc", "Sc", "Sc", "Sc", "Sc", "Sc", "Sc", "In", "In", "In", "Y", "Y", "Y", "Y", "Y", "Y", "Y", "Y", "Y", "Y", "Y", "Y", "Y"], "cell": [[5.524, 0.0, 0.0], [0.0, 5.524, 0.0], [0.017043, 0.0, 48.003481]], "positions": [[1.096994, 1.553138, 47.518334], [1.380011, 1.382032, 7.718395], [1.390445, 1.37284, 15.503069], [4.142011, 1.379968, 7.894802], [4.147211, 1.393897, 15.729821], [1.604505, 4.410115, 47.490014], [1.381989, 4.144032, 7.718395], [1.364569, 4.132888, 15.485159], [4.143989, 4.141968, 7.894802], [4.130044, 4.155196, 15.716228], [0.216313, 0.033527, 1.892725], [0.123908, 0.000296, 9.758248], [0.210464, -0.008585, 17.565294], [2.552239, 2.792686, 1.976696], [2.638092, 2.762296, 9.758248], [2.539558, 2.803231, 17.572786], [1.390138, 1.368761, 4.02353], [1.380011, 1.382032, 11.798101], [1.259823, 1.48361, 19.754961], [4.141976, 1.37798, 3.78775], [4.142011, 1.379968, 11.621693], [4.004187, 1.229936, 19.254816], [1.365964, 4.142088, 4.022716], [1.381989, 4.144032, 11.798101], [1.628571, 4.357076, 19.836623], [4.151405, 4.147627, 3.786978], [4.143989, 4.141968, 11.621693], [4.327508, 3.9798, 19.283952], [5.383639, 5.527517, 5.847904], [5.400092, 5.523704, 13.661547], [2.899431, 2.769667, 5.858883], [2.885908, 2.761704, 13.661547], [3.188706, 2.569657, 21.377705], [-0.121598, 0.011748, -0.081851], [5.524, 0.0, 7.806598], [5.526609, -0.016655, 15.62118], [2.762, 2.762, 7.806598], [2.74895, 2.752893, 15.620146], [5.527163, -0.071953, 3.895872], [5.524, 0.0, 11.709897], [5.448952, 0.118396, 19.542225], [2.751713, 2.688444, 3.884398], [2.762, 2.762, 11.709897], [2.838101, 2.901248, 19.546858], [2.738465, 5.447578, 2.027475], [2.764419, 5.523683, 9.758248], [2.739651, 5.514634, 17.51043], [5.534101, 2.678312, 2.022247], [5.521581, 2.761683, 9.758248], [5.52815, 2.738021, 17.497215], [2.760107, -0.026479, 5.869672], [2.759581, 0.000317, 13.661547], [-0.001646, 2.737014, 5.869237], [5.526419, 2.762317, 13.661547], [5.602145, 2.993376, 21.458709], [1.276175, 1.596559, 22.954448], [1.106534, 1.697689, 31.096244], [1.119256, 1.695546, 39.255995], [3.953326, 1.151939, 24.086149], [3.827437, 1.103297, 32.297217], [3.844725, 1.11964, 40.471555], [3.851529, 0.982394, 0.133809], [1.881337, 4.501553, 22.951638], [1.709673, 4.420703, 31.05087], [1.709181, 4.419194, 39.211452], [4.506285, 3.8261, 24.028879], [4.430576, 3.826311, 32.251844], [4.42587, 3.84407, 40.435309], [4.554169, 3.827383, 0.131504], [0.80851, 0.341245, 25.6302], [0.754441, 0.329827, 33.762742], [0.78091, 0.347244, 41.945125], [2.048528, 3.111155, 25.487072], [2.02329, 3.091827, 33.667704], [2.012386, 3.108739, 41.838093], [1.080822, 1.662729, 28.21413], [1.068059, 1.658703, 36.379576], [1.071767, 1.659544, 44.605111], [3.894923, 1.093364, 26.966519], [3.871156, 1.064311, 35.178602], [3.903483, 1.091056, 43.335475], [1.649663, 4.441856, 28.201383], [1.671198, 4.459689, 36.334202], [1.675094, 4.463741, 44.564061], [4.462816, 3.899196, 26.922356], [4.474295, 3.865297, 35.13323], [4.465937, 3.892137, 43.319975], [4.949958, 5.487052, 21.395502], [4.779092, 5.197678, 29.578913], [4.787912, 5.194173, 37.750064], [4.886491, 5.275129, 45.966177], [3.521768, 2.434116, 29.672549], [3.519063, 2.432173, 37.8451], [3.455734, 2.485779, 45.942327], [5.646489, -0.021902, 23.551071], [5.530555, 0.0, 31.674044], [5.543651, 0.005734, 39.848989], [2.770598, 2.772228, 23.531613], [2.768555, 2.762, 31.674044], [2.768855, 2.768531, 39.842527], [2.816512, 2.803281, -0.091921], [5.543742, 0.007959, 27.588225], [5.533177, 0.0, 35.756402], [5.56759, 0.010485, 43.934724], [2.780919, 2.778342, 27.581427], [2.771177, 2.762, 35.756402], [2.740747, 2.762794, 43.905939], [2.942254, 5.238015, 25.487551], [2.889171, 5.208646, 33.732282], [2.919305, 5.220287, 41.911153], [5.427258, 2.450778, 25.531495], [5.412561, 2.446646, 33.698165], [5.393765, 2.455921, 41.885032], [2.674035, 0.333293, 21.40492], [2.645993, 0.317966, 29.616858], [2.653183, 0.315354, 37.780524], [2.656272, 0.316447, 46.033364], [0.1374, 3.082402, 29.650653], [0.129793, 3.077354, 37.81464], [0.093157, 3.075486, 46.052675]]}}, "run_times": ["r²SCAN relaxation of a strained layer in the DFT code, 2 runs (20 atoms): 84 to 112 s each on 16 vCPUs (Intel Xeon).", "r²SCAN bands and permittivity of a strained layer in the DFT code (20 atoms): 127 s on 16 vCPUs (Intel Xeon).", "r²SCAN, HSE06, dielectric-dependent hybrid and spin–orbit levels of a strained layer in the DFT code, 2 runs (20 atoms): 81 to 264 s each on 16 vCPUs (AMD EPYC, Intel Xeon).", "r²SCAN relaxation of a strained layer in the DFT code, 2 runs (20 atoms): 23 to 38 s each on 16 vCPUs (AMD EPYC).", "r²SCAN bands and permittivity of a strained layer in the DFT code (20 atoms): 263 s on 16 vCPUs (AMD EPYC).", "r²SCAN relaxation of the superlattice (120 atoms): 385 s on 16 vCPUs (Intel Xeon)."]}